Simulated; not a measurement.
{"formula": "Rb2Na4P6O18·6H2O", "space_group": "P-1", "property": "band gap", "method": {"name": "HSE06, without phonons or spin–orbit coupling, but for the values that name the coupling", "program": "dft"}, "notes": ["HSE06's band edges were sought on its k-mesh, at points where the ground state's bands lie at or near their edges, and where its own levels pointed to a narrower gap. So a place that symmetry doesn't fix is usually taken from those bands, and is only rough.", "Coordinates of k are in the reciprocal axes of the conventional cell."], "values": {"band_gap_eV": 7.06, "gap_type": "indirect", "valence_top_at": "near k = (−0.44, 0.06, 0.42)", "conduction_bottom_at": "Γ", "least_direct_gap_eV": 7.12, "least_direct_gap_at": "Γ", "band_gap_with_spin_orbit_eV": 7.06}, "structure": {"cell": {"a": 7.542, "b": 8.612, "c": 9.719, "alpha": 66.01, "beta": 85.41, "gamma": 78.2}, "sites": [["Rb", "2i", 0.2523, 0.1475, 0.3828], ["Na", "2i", 0.1451, 0.471, 0.8582], ["Na", "2i", 0.4668, 0.2266, 0.7102], ["H", "2i", 0.1122, 0.3798, 0.6033], ["H", "2i", 0.1699, 0.5594, 0.5364], ["H", "2i", 0.2907, 0.0998, 0.0319], ["H", "2i", 0.3273, 0.7449, 0.5848], ["H", "2i", 0.4387, 0.2085, -0.0049], ["H", "2i", 0.5003, 0.3908, 0.3869], ["P", "2i", 0.0767, 0.8619, 0.2397], ["P", "2i", 0.2432, 0.8725, 0.7989], ["P", "2i", 0.2596, 0.6145, 0.1172], ["O", "2i", 0.022, 0.7701, 0.3993], ["O", "2i", 0.0853, 0.7344, 0.1543], ["O", "2i", 0.09, 0.9952, 0.8535], ["O", "2i", 0.1565, 0.7735, 0.7368], ["O", "2i", 0.1839, 0.4813, 0.0926], ["O", "2i", 0.1943, 0.4458, 0.6189], ["O", "2i", 0.2427, 0.9389, 0.2088], ["O", "2i", 0.334, 0.7456, 0.9614], ["O", "2i", 0.3363, 0.1945, 0.9503], ["O", "2i", 0.3821, 0.972, 0.7096], ["O", "2i", 0.406, 0.5659, 0.2289], ["O", "2i", 0.4381, 0.7162, 0.5347]], "relaxed_in": "r²SCAN", "starting_structure": "a calculated one from the Materials Project"}, "ground_state": {"method": "r²SCAN", "program": "dft", "energy_above_hull_meV_per_atom": 34, "band_gap_eV": 5.9, "magnetic_order": "none"}, "notes_on_the_results": {"notes": ["Spin–orbit coupling doesn't change the gap in r²SCAN on this structure, and so is taken not to change HSE06's."], "on_the_method": {"known_error": "In our tests on 19 crystals other than halides to which it gave over 6 eV, HSE06 missed the measured gap, mostly an edge of absorption, by 0.65 eV on average, and was usually too narrow."}}, "run_times": {"this_property": ["HSE06 single point with band energies (48 atoms, 12 k-points, bands at 7 k-points): 36 s on 16 vCPUs (AMD EPYC).", "r²SCAN+SOC single point with band energies (48 atoms, 18 k-points, with a search for the band edges over many further k-points): 32 s on 16 vCPUs (AMD EPYC).", "Together these used 18 vCPU-minutes.", "Of these, the runs added for a study of the band edges with spin–orbit coupling (methods run: r²SCAN+SOC) used 8.5 vCPU-minutes.", "A calculation may also rest on runs that weren't added for it."]}}